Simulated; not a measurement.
{"formula": "MoNi6Zn", "space_group": "Pmm2", "property": "optical response and colour of a metal", "method": {"name": "r²SCAN", "program": "dft", "known_error": "In our tests on 21 metals, its reflectance near 633 nm missed the measured one by 4 percentage points in the median, but by 19 to 28 in copper, TiN and AuAl₂, and in an earlier test by 38 in VN."}, "notes": ["The spectrum is that of independent particles, without local fields or spin–orbit coupling. The free electrons' damping isn't calculated, but taken as 0.1 eV. The transitions between bands are smeared by 0.1 eV, and their lifetimes, which would smooth peaks and dips, are left out.", "A reflectance is a flat surface's at normal incidence, and the colour is that of its mirror reflection in daylight. They and ε are means over polarisations. The film is free-standing and has that mean ε, and the sunlight is AM1.5G. The sphere is far smaller than the wavelength, and a value for a range is a mean over photon energy.", "The lowest plasmon is taken as the first energy at which ε₁ rises through zero with an ε₂ under 2, or under 5 if that zero is sharp. The strongest peak of energy loss can lie far higher. Over 8 eV ε₁ often grazes zero, so the plasmon can be many eV wide, and another zero could have counted. Its energy hasn't been tested against measurement."], "values": {"unscreened_plasma_energy_of_free_electrons_eV": 2.72, "least_unscreened_plasma_energy_over_polarisations_eV": 2.35, "polarisation_of_plasmon_and_onset": "along b", "lowest_plasmon_eV": 14.12, "interband_onset_eV": null, "reflectance_percent": {"450 nm": 66, "550 nm": 66, "633 nm": 68, "650 nm": 68}, "permittivity_at_633_nm": {"ε1": -10, "ε2": 37}, "interband_ε2": {"0.5 eV": 117, "0.75 eV": 84, "1 eV": 62, "1.25 eV": 46, "1.5 eV": 47, "2 eV": 35, "3 eV": 16, "5 eV": 6.6}, "plasmonic_quality_−ε1/ε2_at_633_nm": 0.28, "colour_CIELAB": {"L*": 85, "a*": 1, "b*": 1, "C*": 1}, "sunlight_absorbed_by_an_opaque_piece_percent": 32, "daylight_through_a_10_nm_film_percent": 13, "width_of_hyperbolic_range_eV": 0.0, "absorption_of_a_small_sphere_in_water_um2_per_um3": {"400 to 700 nm": 10, "700 to 1350 nm": 3.0}, "mean_interband_ε2_from_800_to_2500_nm": 68}, "structure": {"cell": {"a": 4.09, "b": 5.035, "c": 4.377}, "sites": [["Mo", "1a", 0, 0, 0], ["Ni", "1b", 0, 0.5, 0.0113], ["Ni", "1c", 0.5, 0, 0.6549], ["Ni", "2g", 0, 0.2504, 0.4999], ["Ni", "2h", 0.5, 0.2528, 0.1667], ["Zn", "1d", 0.5, 0.5, 0.6683]], "relaxed_in": "r²SCAN", "starting_structure": "a calculated one, made by putting other elements into a structure from the Materials Project or the Crystallography Open Database and relaxing it with the learned potential PET-OMat"}, "ground_state": {"method": "r²SCAN", "program": "dft", "energy_above_hull_meV_per_atom": 55, "magnetic_order": "none"}, "notes_on_the_results": {"notes": ["The free electrons' plasma energy is 2.72 eV (2.7 along a, 3.1 along b and 2.4 along c). The plasmon is given for light polarised along b, where the crystal conducts best. That polarisation's ε₁ first rises through zero at 0.31 eV, but with an ε₂ of 160 that is too damped to count as a plasmon. The lowest zero that is sharp, or has little loss, is the plasmon at 14.12 eV.", "For light polarised along b, the ε₂ of the transitions between bands is already over 1 at 0.3 eV, the lowest energy that is looked at, so no onset is given. A clear window, in which it stays under 1 just above the plasmon, is looked for only where the plasmon lies under 5 eV.", "At 633 nm, depending on the polarisation, it reflects 64% along a, 72% along b and 68% along c, a contrast of 7 points by the unrounded values.", "The absorption of a small sphere of it in water has no strong, clear peak between 0.5 and 5 eV, but rises to 80 μm² per μm³ by 5 eV. The sphere's plasmon needs ε₁ near −3.5 and a small ε₂.", "From 1.19 eV to 1.71 eV, ε₁ is negative for one polarisation and positive for another, and that is the widest of several such stretches. But to count as hyperbolic it has to be larger in size than ε₂ in both, and no such range is 0.05 eV wide. Within that stretch it comes nearest at 1.56 eV, where ε is −6.0 + 42i along a, 2.8 + 54i along b and 7.3 + 48i along c.", "The remaining notes are on the crystal's structure and ground state.", "The crystal lies 55 meV per atom above another structure of this formula, one from OQMD in space group P4/mmm."]}, "run_times": {"this_property": ["r²SCAN single point with independent-particle optics (8 atoms, 672 k-points, 336-point k-mesh for the optics, 134 bands, k·p interpolation between the k-points): 3.1 min on 4 vCPUs (Intel Xeon)."]}}